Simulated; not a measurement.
{"material": "amorphous SiO₂/largely crystalline HfO₂ with an oxide layer of La, at 10.9×10¹⁴ cations/cm²", "family": "thinner and thicker dipole layers between amorphous silica and largely crystalline hafnia", "design": {"dopant": "La", "codopant": null, "share": 50, "cations": 12}, "added_cations_1e14_per_cm2": {"La": 10.88}, "method": "Learned potentials made this structure. NEP89 quenched the two films, and PET-MAD relaxed them, and then, with every mass set to 25 u, melted the middle of the stack at 5000 K, held it at 3200 K for 4.5 ps, cooled it to 1400 K in 9 ps and then to 100 K, and relaxed it. r²SCAN at 500 eV (PAW, Γ point, dipole correction) then relaxed it for up to 12 steps, towards 0.12 eV/Å. Atoms tagged 0 stayed where the potentials put them, and those tagged 2 moved as one body. The undoped stacks' and crystalline oxides' values were calculated beforehand in the DFT code, with the same PAW files. A threshold shift is the vacuum step of a blank, which is the same stack with a layer of HfO₂, less this stack's. The blank's layer has as many cations as this one. What HSE06 adds to the blank is taken from a blank with eight. No cell was tested for whether bonds still join the silica to the hafnia.", "check_against_measurements": "At this dose the method failed its check. With La, Al and Y, mean shifts from the blank were 0.37 V off, where predicting no shift gives 0.29, though the three came out in the measured order. From the stack with no layer, which wasn't the check's zero, they were 0.20 V off. The measured values were interpolated or scaled from other doses, and the other elements and quantities are unchecked at this one. Measured with La alone, in other stacks: −55 mV for each 10¹⁴/cm² (Suarez-Segovia et al., IEEE Electron Device Letters), and −0.35 V from a cap of unknown dose (Sato et al., VLSI Symposium 2008).", "limits": "There is no silicon channel, gate metal or fixed charge, and the layer was put at the interface by hand. The potentials have no explicit long-range electrostatics. PET-MAD's energies favour large dipoles more than r²SCAN's do, so it probably exaggerates differences between layers. The slab's free faces can set its gap. The melt's height is fixed by an assumed volume for each oxide, which the added thickness mostly repeats.", "note": "This is one small glass. Its step scatters from glass to glass by 0.6 to 1.2 V, depending on the layer, so only the mean of many is a prediction. A state's shares are as the DFT code divides it among the atoms, and another division would give other shares.", "zero_of_the_shifts": "The blank only adds HfO₂ to HfO₂, which should shift nothing, yet its vacuum step lies 0.41 ± 0.05 V from that of the stack with no layer, for an unknown cause. So the zero of these shifts is unsure by about that much, and those from the blank were mostly more negative than the measured ones.", "threshold_shift_of_all_cells_V": {"mean": -0.911, "standard_error": 0.063, "cells": 128, "mean_from_the_stack_with_no_layer": -0.501}, "r2SCAN": {"vacuum_step_hafnia_less_silica_eV": -1.437, "slab_gap_eV": 3.592, "highest_filled_state_shares": {"O": 0.92, "Si": 0.02, "Hf": 0.0, "La": 0.06}, "lowest_empty_state_shares": {"O": 0.36, "Si": 0.01, "Hf": 0.02, "La": 0.62}, "threshold_shift_V": -0.171, "largest_force_left_eV_per_angstrom": 0.107, "dopants": {"La": {"effective_coordination_number": 5.31, "oxygen_bond_angstrom": 2.412, "share_of_its_oxygens_on_Si": 0.41, "share_of_its_oxygens_on_Hf": 0.43}}, "Si_O_Si_bridges": 42, "oxygens_on_one_Si": 12, "O_O_bonds": 0}, "structure_from_the_learned_potentials": {"cell_angstrom": [10.5, 10.5, 31.0], "elements": "O Si O O O O Si O O O Si O O O Si O O Si O Si O Si O O O Si O Si Si O Si Si O O O O Si O O O O O Si O O O O O Si Si Si Si O O O O O O O O Si O O Si Si Si O O Si O Si O Hf O O O Hf Hf Hf O O O Hf Hf O O O Hf Hf O O Hf O O O O Hf O O Hf Hf Hf O O O O O O Hf O Hf O O O O O Hf O Hf Hf O Hf O Hf O O O O O O Hf O Hf O O O O O Hf Hf O O O O La La O O O La O O O La O O La O O La O La O La La O O O O La O O La La", "tags": "101011110110010110111010100010111101110000100001001010100100000101101100222222211122122112121111122112221122211121212121212121212211221212111211111111111111111111111111111111", "positions_angstrom": [[7.28, 2.007, 11.376], [9.276, 6.598, 8.818], [0.955, 9.407, 11.323], [2.996, 5.014, 5.101], [5.22, 0.975, 10.135], [9.118, 6.439, 13.089], [1.895, 4.581, 12.032], [7.404, 10.071, 10.76], [1.563, 6.036, 6.832], [9.048, 6.103, 10.314], [1.155, 0.469, 11.547], [9.256, 2.443, 7.386], [2.486, 1.594, 8.826], [0.908, 8.022, 14.58], [8.118, 1.306, 7.275], [6.43, 9.28, 13.243], [7.227, 5.22, 11.922], [5.619, 5.34, 8.372], [4.413, 9.486, 11.602], [3.937, 0.023, 10.367], [5.39, 3.522, 12.113], [3.418, 9.474, 7.356], [5.356, 1.117, 13.102], [8.483, 7.932, 8.3], [8.949, 9.59, 13.039], [4.455, 5.193, 5.804], [5.246, 6.572, 5.442], [1.819, 4.564, 6.169], [6.365, 2.346, 12.685], [4.248, 5.209, 7.462], [4.984, 10.02, 13.091], [1.428, 2.566, 9.693], [0.611, 4.287, 12.946], [2.135, 3.553, 10.784], [0.328, 7.123, 8.765], [3.09, 4.179, 13.223], [7.702, 9.276, 12.142], [2.768, 0.769, 11.209], [0.644, 3.569, 8.673], [4.739, 2.2, 7.518], [10.146, 8.079, 6.391], [4.772, 8.794, 6.78], [8.346, 6.371, 11.706], [6.522, 4.073, 7.853], [7.016, 1.912, 6.241], [3.622, 9.763, 8.958], [6.17, 6.789, 7.9], [7.502, 7.738, 11.632], [5.922, 2.996, 6.762], [5.887, 7.631, 6.527], [6.84, 0.973, 10.192], [8.675, 8.676, 6.874], [0.91, 0.857, 13.106], [8.685, 10.321, 6.923], [0.451, 1.53, 10.486], [0.257, 4.085, 6.066], [2.465, 3.141, 6.69], [2.068, 6.112, 11.659], [2.119, 8.528, 7.209], [7.323, 1.287, 8.69], [10.026, 3.853, 7.519], [3.101, 0.407, 6.622], [5.366, 3.873, 5.502], [5.678, 5.0, 11.538], [0.922, 7.451, 7.271], [8.339, 2.694, 15.241], [7.29, 2.778, 13.948], [9.201, 5.213, 7.92], [4.038, 5.37, 13.826], [5.4, 5.254, 9.969], [3.167, 1.871, 7.37], [7.318, 8.254, 6.037], [9.556, 2.359, 24.369], [8.202, 9.363, 25.83], [2.951, 5.859, 25.839], [8.201, 5.859, 25.831], [9.569, 5.858, 24.362], [6.9, 4.106, 25.468], [9.569, 9.36, 24.36], [8.952, 5.887, 22.196], [2.683, 3.552, 16.632], [6.84, 9.54, 21.739], [1.654, 7.609, 25.469], [6.906, 7.61, 25.46], [1.354, 5.85, 22.084], [8.143, 0.623, 23.879], [5.752, 2.361, 25.897], [0.055, 2.299, 20.379], [8.076, 7.789, 21.773], [2.893, 4.102, 23.888], [1.163, 4.12, 20.178], [1.647, 0.611, 25.476], [9.108, 4.122, 20.395], [5.994, 7.849, 16.281], [1.456, 7.022, 19.87], [9.955, 5.549, 18.401], [5.322, 9.251, 20.455], [0.499, 2.359, 25.899], [5.422, 4.107, 24.084], [5.284, 2.552, 20.249], [2.622, 4.094, 21.772], [4.317, 5.86, 24.367], [0.173, 4.107, 24.086], [5.761, 5.864, 25.889], [2.535, 9.333, 17.791], [9.335, 2.316, 22.209], [2.906, 7.611, 23.885], [5.421, 0.613, 24.084], [4.305, 2.361, 24.376], [1.526, 2.299, 21.929], [2.753, 0.604, 21.687], [3.986, 5.864, 22.05], [5.762, 9.358, 25.89], [9.288, 0.611, 20.141], [5.432, 7.611, 24.073], [4.115, 5.986, 18.055], [6.9, 0.612, 25.468], [7.127, 2.713, 19.209], [4.316, 9.361, 24.368], [2.624, 7.543, 21.691], [2.943, 2.362, 25.857], [5.086, 5.912, 19.986], [8.144, 4.1, 23.88], [7.789, 3.826, 21.86], [0.51, 5.863, 25.893], [6.781, 2.019, 21.696], [2.95, 9.362, 25.841], [4.06, 2.478, 22.129], [0.173, 0.614, 24.085], [2.892, 0.623, 23.89], [8.484, 4.083, 18.372], [6.133, 4.468, 21.048], [1.648, 4.106, 25.475], [8.193, 2.361, 25.848], [6.464, 9.614, 18.832], [0.184, 7.61, 24.076], [9.874, 2.589, 18.409], [8.156, 7.612, 23.875], [8.194, 0.537, 21.821], [10.385, 5.856, 20.581], [9.321, 9.343, 22.294], [0.509, 9.357, 25.892], [6.505, 7.307, 20.553], [1.67, 9.364, 21.442], [6.874, 6.949, 14.418], [3.741, 8.101, 16.333], [8.509, 1.139, 15.656], [4.811, 6.034, 12.483], [9.744, 3.472, 15.078], [1.987, 5.024, 18.216], [1.546, 0.999, 19.773], [3.133, 6.473, 14.57], [8.535, 6.673, 15.844], [10.45, 5.906, 14.755], [4.755, 2.258, 18.254], [9.281, 7.586, 20.179], [5.246, 4.112, 16.98], [7.604, 3.422, 16.546], [3.806, 4.128, 20.0], [7.754, 7.607, 17.939], [4.016, 7.72, 20.159], [8.008, 0.789, 17.986], [3.978, 9.458, 14.203], [0.565, 9.204, 19.29], [1.476, 2.605, 14.536], [4.331, 0.598, 20.309], [5.282, 4.994, 14.787], [4.073, 9.342, 22.252], [9.344, 9.371, 17.57], [2.746, 1.154, 17.75], [6.749, 5.389, 18.524], [1.316, 0.874, 15.966], [2.27, 8.113, 12.627], [10.216, 9.952, 14.986]]}, "structure_after_r2SCAN": {"cell_angstrom": [10.5, 10.5, 31.0], "elements": "O Si O O O O Si O O O Si O O O Si O O Si O Si O Si O O O Si O Si Si O Si Si O O O O Si O O O O O Si O O O O O Si Si Si Si O O O O O O O O Si O O Si Si Si O O Si O Si O Hf O O O Hf Hf Hf O O O Hf Hf O O O Hf Hf O O Hf O O O O Hf O O Hf Hf Hf O O O O O O Hf O Hf O O O O O Hf O Hf Hf O Hf O Hf O O O O O O Hf O Hf O O O O O Hf Hf O O O O La La O O O La O O O La O O La O O La O La O La La O O O O La O O La La", "tags": "101011110110010110111010100010111101110000100001001010100100000101101100222222211122122112121111122112221122211121212121212121212211221212111211111111111111111111111111111111", "positions_angstrom": [[7.215, 1.929, 11.362], [9.276, 6.598, 8.818], [0.962, 9.327, 11.086], [2.996, 5.014, 5.101], [5.169, 0.968, 10.124], [8.944, 6.397, 12.998], [1.709, 4.491, 12.01], [7.313, 9.99, 10.68], [1.563, 6.036, 6.832], [8.979, 6.074, 10.285], [1.094, 0.376, 11.428], [9.256, 2.443, 7.386], [2.486, 1.594, 8.826], [0.787, 7.872, 14.594], [8.118, 1.306, 7.275], [6.356, 9.232, 13.183], [7.088, 5.119, 11.849], [5.619, 5.34, 8.372], [4.343, 9.434, 11.561], [3.892, 0.008, 10.365], [5.226, 3.415, 11.993], [3.418, 9.474, 7.356], [5.234, 1.05, 13.081], [8.483, 7.932, 8.3], [8.889, 9.361, 12.886], [4.455, 5.193, 5.804], [5.246, 6.572, 5.442], [1.819, 4.564, 6.169], [6.22, 2.275, 12.602], [4.248, 5.209, 7.462], [4.892, 9.945, 13.051], [1.394, 2.528, 9.67], [0.402, 4.117, 12.859], [2.073, 3.509, 10.768], [0.328, 7.123, 8.765], [2.893, 4.066, 13.186], [7.589, 9.156, 12.04], [2.711, 0.752, 11.188], [0.644, 3.569, 8.673], [4.739, 2.2, 7.518], [10.146, 8.079, 6.391], [4.772, 8.794, 6.78], [8.178, 6.298, 11.623], [6.522, 4.073, 7.853], [7.016, 1.912, 6.241], [3.622, 9.763, 8.958], [6.17, 6.789, 7.9], [7.274, 7.629, 11.522], [5.922, 2.996, 6.762], [5.887, 7.631, 6.527], [6.787, 0.922, 10.159], [8.675, 8.676, 6.874], [0.798, 0.642, 13.002], [8.685, 10.321, 6.923], [0.395, 1.473, 10.406], [0.257, 4.085, 6.066], [2.465, 3.141, 6.69], [1.825, 6.042, 11.718], [2.119, 8.528, 7.209], [7.323, 1.287, 8.69], [10.026, 3.853, 7.519], [3.101, 0.407, 6.622], [5.366, 3.873, 5.502], [5.534, 4.905, 11.48], [0.922, 7.451, 7.271], [8.126, 2.556, 15.123], [7.122, 2.78, 13.842], [9.201, 5.213, 7.92], [3.867, 5.256, 13.722], [5.294, 5.238, 9.931], [3.167, 1.871, 7.37], [7.318, 8.254, 6.037], [9.169, 2.118, 24.074], [7.814, 9.122, 25.535], [2.564, 5.618, 25.544], [7.814, 5.618, 25.536], [9.182, 5.617, 24.067], [6.512, 3.866, 25.173], [9.182, 9.12, 24.066], [8.609, 5.675, 21.923], [2.496, 3.317, 16.458], [6.475, 9.305, 21.475], [1.267, 7.368, 25.174], [6.519, 7.369, 25.166], [1.013, 5.624, 21.831], [7.756, 0.382, 23.584], [5.364, 2.12, 25.602], [-0.292, 2.074, 20.114], [7.725, 7.56, 21.491], [2.506, 3.861, 23.593], [0.874, 3.9, 19.907], [1.259, 0.37, 25.181], [8.868, 3.937, 20.172], [5.757, 7.657, 16.129], [1.148, 6.816, 19.61], [9.65, 5.361, 18.158], [4.968, 9.033, 20.192], [0.112, 2.118, 25.604], [5.035, 3.866, 23.789], [4.99, 2.307, 20.03], [2.296, 3.854, 21.477], [3.93, 5.619, 24.072], [-0.214, 3.866, 23.791], [5.374, 5.624, 25.594], [2.243, 9.171, 17.667], [8.972, 2.06, 21.914], [2.518, 7.371, 23.59], [5.034, 0.372, 23.79], [3.917, 2.12, 24.081], [1.16, 2.086, 21.68], [2.379, 0.382, 21.41], [3.627, 5.62, 21.742], [5.375, 9.117, 25.596], [8.951, 0.377, 19.859], [5.044, 7.37, 23.778], [3.786, 5.792, 17.822], [6.512, 0.371, 25.173], [6.955, 2.529, 19.218], [3.929, 9.12, 24.074], [2.276, 7.33, 21.396], [2.555, 2.121, 25.562], [4.766, 5.686, 19.736], [7.756, 3.86, 23.585], [7.449, 3.562, 21.537], [0.122, 5.622, 25.598], [6.382, 1.765, 21.539], [2.563, 9.122, 25.546], [3.692, 2.245, 21.852], [-0.214, 0.373, 23.79], [2.504, 0.382, 23.595], [8.212, 3.897, 18.172], [5.774, 4.258, 20.846], [1.261, 3.866, 25.18], [7.806, 2.12, 25.553], [6.113, 9.432, 18.591], [-0.204, 7.369, 23.781], [9.57, 2.389, 18.165], [7.769, 7.371, 23.58], [7.823, 0.3, 21.529], [10.076, 5.658, 20.341], [8.95, 9.118, 22.007], [0.122, 9.116, 25.597], [6.176, 7.099, 20.248], [1.305, 9.137, 21.203], [6.653, 6.83, 14.265], [3.499, 7.923, 16.245], [8.278, 0.98, 15.429], [4.636, 5.933, 12.393], [9.522, 3.362, 15.058], [1.66, 4.827, 17.958], [1.222, 0.778, 19.545], [3.002, 6.37, 14.478], [8.302, 6.496, 15.698], [10.239, 5.773, 14.638], [4.729, 1.915, 17.989], [8.957, 7.38, 19.92], [4.936, 3.899, 16.774], [7.306, 3.139, 16.444], [3.516, 3.836, 19.664], [7.48, 7.404, 17.75], [3.693, 7.494, 19.892], [7.583, 0.635, 17.744], [3.882, 9.364, 14.146], [0.22, 9.032, 19.031], [1.224, 2.431, 14.423], [3.967, 0.385, 20.041], [5.119, 4.825, 14.638], [3.707, 9.11, 21.965], [9.006, 9.231, 17.308], [2.555, 0.96, 17.605], [6.433, 5.135, 18.313], [1.085, 0.716, 15.855], [2.094, 8.077, 12.592], [9.979, 9.765, 14.955]]}, "run_times": ["melt and quench of 2 cells with the learned potential PET-MAD, 64 runs (174 atoms): 2,395 to 6,739 s each on 4 vCPUs (AMD EPYC, Intel Xeon).", "r²SCAN relaxation, 128 runs (174 atoms): 139 to 1,175 s each on 16 vCPUs (AMD EPYC, Intel Xeon).", "HSE06 single point, 4 runs (174 atoms): 492 to 1,382 s each on 16 vCPUs (AMD EPYC, Intel Xeon)."]}